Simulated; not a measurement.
{"formula": "CsLaGe2Br8", "space_group": "P-1", "property": "relaxed structure and formation energy", "method": {"name": "r²SCAN+rVV10", "program": "dft"}, "notes": ["The hull is built from a list of measured and predicted phases of these elements, in the same method. Most of those were relaxed by a learned potential and then loosely by DFT, which in a few left the potential's cell as it was.", "A label such as Br1 counts that element's sites, in the structure's order.", "Our list of phases has no other structure of this formula, so none was compared.", "The gap of a halide in r²SCAN+rVV10 is typically 25 to 35% too narrow, by our tests."], "caution": "Some of these results are doubtful; see the notes after them.", "values": {"formation_energy_eV_per_atom": -1.32, "energy_above_hull_meV_per_atom": 104, "cohesive_energy_eV_per_atom": 3.4, "band_gap_eV": 3.12, "gap_is_direct": false, "least_direct_gap_eV": 3.29, "density_g_per_cm3": 3.94, "volume_Å3_per_atom": 37.07, "magnetic_order": "none", "dimensions_of_bonding": 3, "is_polar": false, "nearest_neighbours_Å": {"Ge–Br": 2.44, "La–Br": 2.9, "Cs–Br": 3.48}, "neighbours": {"Cs": "8 Br at 3.48 to 4.15 Å", "La": "6 Br (2 at 2.90, 2 at 2.93 and 2 at 3.02 Å) [LaBr₆ octahedron, angles 84 to 96°]", "Ge": "4 Br at 2.44 to 2.85 Å [GeBr₄, with angles of 87 to 165°]", "Br1 and Br4": "1 Ge at 2.81 to 2.85 Å, 1 La at 2.90 to 2.93 Å and 1 Cs at 3.48 to 3.56 Å", "Br2": "1 Ge at 2.56 Å and 1 La at 3.02 Å", "Br3": "1 Ge at 2.44 Å and 2 Cs at 3.80 and 4.15 Å"}, "lowest_mixture_of_other_formulas": [{"formula": "CsGeBr3", "space_group": "R3m", "share_of_atoms": 0.417, "formation_energy_eV_per_atom": -1.239, "structure_is_from": "the Materials Project"}, {"formula": "LaBr3", "space_group": "P6_3/m", "share_of_atoms": 0.333, "formation_energy_eV_per_atom": -2.301, "structure_is_from": "the Materials Project"}, {"formula": "GeBr2", "space_group": "P2_1/c", "share_of_atoms": 0.25, "formation_energy_eV_per_atom": -0.563, "structure_is_from": "the Materials Project"}], "energy_above_that_mixture_meV_per_atom": 104}, "structure": {"cell": {"a": 6.52, "b": 6.993, "c": 9.971, "alpha": 100.61, "beta": 84.87, "gamma": 92.57}, "sites": [["Cs", "1a", 0, 0, 0], ["La", "1b", 0, 0, 0.5], ["Ge", "2i", 0.4718, 0.4973, 0.261], ["Br", "2i", 0.2735, 0.1337, 0.2883], ["Br", "2i", 0.2578, 0.6461, 0.4804], ["Br", "2i", 0.2355, 0.5648, 0.0997], ["Br", "2i", 0.2664, 0.1693, 0.7153]], "relaxed_in": "r²SCAN+rVV10", "before_relaxation": {"source": "a calculated one from the Alexandria database", "space_group": "P-1", "cell": {"a": 6.783, "b": 7.392, "c": 10.456, "alpha": 94.41, "beta": 90.56, "gamma": 95.8}, "sites": [["Cs", "1a", 0, 0, 0], ["La", "1b", 0, 0, 0.5], ["Ge", "2i", 0.4465, 0.5432, 0.2905], ["Br", "2i", 0.2353, 0.1772, 0.3046], ["Br", "2i", 0.2395, 0.6759, 0.4762], ["Br", "2i", 0.2525, 0.6056, 0.1031], ["Br", "2i", 0.2746, 0.1469, 0.7139]]}}, "notes_on_the_results": {"notes": ["DFT reaches this structure both by itself and after a learned potential has taken the relaxation's first steps. No distortion of lower symmetry was looked for, except any that an order of spins or orbitals brings, so the crystal may be unstable against one.", "The crystal's relaxation moved far from the starting structure.", "Through its 6 Br, La shares corners with 6 Ge. Through its 4 Br, Ge shares corners with 3 La. That count leaves out Cs.", "The formation energy is relative to bcc Cs, double hcp La, diamond Ge and solid Br₂.", "No moments survive from a start with parallel spins.", "The band gap is indirect, from Γ to a point near k = (0.33, −0.3, 0.15). The least direct gap lies at a point near k = (0.19, −0.18, 0.04). Here k is in the reciprocal axes of the conventional cell."], "on_the_method": {"known_error": "On compounds with a large volume per atom in our tests, it missed measured formation enthalpies by 0.06 eV per atom and volumes by 1.7% on average. Its competing phases and elements may have used any of our builds. Put on one zero, their energies agreed within 0.13 meV per atom in nine of ten, but about one magnetic run in fifty ended in another state."}}, "run_times": {"relaxation_and_ground_state": ["The learned potential PET-MAD, first guess at the structure, which DFT may not use (12 atoms): 13 s on 4 vCPUs (AMD EPYC).", "r²SCAN+rVV10 single point, 2 runs (12 atoms, spin-polarised): 9 s (18 k-points) and 22 s (24 k-points) on 16 vCPUs (Intel Xeon).", "r²SCAN+rVV10 relaxation, 5 runs (12 atoms): from 5 s (18 k-points, 2 steps) to 27 s (24 k-points, 11 steps) on 16 vCPUs (Intel Xeon), summing to 81 s.", "r²SCAN+rVV10 single point with band energies, 3 runs (12 atoms, 24 k-points): from 9 s (bands at 108 k-points) to 19 s (bands at 68 k-points) on 16 vCPUs (Intel Xeon), summing to 39 s.", "Together these used 41 vCPU-minutes."]}}